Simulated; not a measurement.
{"formula": "RaVSi2O7", "space_group": "I4/mmm", "property": "relaxed structure and formation energy", "method": {"name": "r²SCAN+U (U = 1 eV on V)", "program": "dft", "known_error": "On oxides and halides with a U in our tests, it missed measured formation enthalpies by 0.03 eV per atom and volumes by 1% on average."}, "notes": ["DFT took every step of the relaxation. No distortion of lower symmetry was looked for, except any that an order of spins or orbitals brings, so the crystal may be unstable against one.", "The values with spin–orbit coupling rest on a further run, with no atom moved and the spins started along c. All the others leave it out.", "The hull is built from a list of measured and predicted phases of these elements, in the same method. Most of those were relaxed by a learned potential and then loosely by DFT, which in a few left the potential's cell as it was.", "The energies of the metals with a U, and of O₂, F₂ and Cl₂, each have a shift that is fitted to measured formation enthalpies.", "A label such as O1 counts that element's sites, in the structure's order.", "The formation energy is relative to bcc Ra, V's fitted energy, diamond Si and O₂'s fitted energy.", "Nearly all the compounds of Ra from which the hull is built are copies of like elements' compounds, so a missing competing phase is likelier than usual.", "Radium has no stable isotope, so this crystal is radioactive.", "In our tests on six oxides and oxyhalides of Ti or V with one d electron, the gap in r²SCAN with a U was 0.1 to 0.7 eV too narrow in three, but about 0.8 too wide in the three whose measured gaps are only 0.1 to 0.2 eV.", "r²SCAN+U can choose the wrong magnetic order, or give one to a crystal that really has none.", "A U can give moments to a compound with one d electron that really has none, as it does the metal SrVO₃, and VO₂, whose ions really pair."], "caution": "Some of these results are doubtful; see the notes after them.", "values": {"formation_energy_eV_per_atom": -3.059, "energy_above_hull_meV_per_atom": 0, "band_gap_eV": 2.5, "gap_is_direct": true, "least_direct_gap_eV": 2.5, "density_g_per_cm3": 5.05, "volume_Å3_per_atom": 13.3, "magnetic_order": "antiferromagnetic", "kind_of_order_is_decided_in_this_method": true, "net_moment_μB_per_formula_unit": 0.0, "formation_energy_with_spin_orbit_eV_per_atom": -3.058, "band_gap_with_spin_orbit_eV": 2.48, "dimensions_of_bonding": 3, "is_polar": false, "nearest_neighbours_Å": {"Si–O": 1.61, "V–O": 1.61, "Ra–O": 3.01}, "neighbours": {"Ra": "16 O (8 at 3.01, 4 at 3.33 and 4 at 3.59 Å)", "V": "5 O (1 at 1.61 and 4 at 1.96 Å) [VO₅ square pyramid]", "Si": "4 O (2 at 1.61 and 2 at 1.63 Å) [SiO₄ tetrahedron, angles 107 to 115°]", "O1": "1 V at 1.61 Å and 4 Ra at 3.59 Å", "O2": "2 Si at 1.63 Å (157° apart) and 2 Ra at 3.33 Å", "O3": "1 Si at 1.61 Å, 1 V at 1.96 Å (Si–O–V 137°) and 2 Ra at 3.01 Å"}, "shortest_distances_of_other_pairs_Å": {"Si–Si": 3.19, "V–Si": 3.32, "V–V": 3.66, "Ra–V": 3.71, "Ra–Si": 3.84}, "lowest_mixture_of_other_formulas": [{"formula": "RaSi2O5", "space_group": "Pnma", "share_of_atoms": 0.364, "formation_energy_eV_per_atom": -3.238, "structure_is_by_analogy": true}, {"formula": "Ra2V2O7", "space_group": "P-1", "share_of_atoms": 0.25, "formation_energy_eV_per_atom": -2.905, "structure_is_by_analogy": true}, {"formula": "SiO2", "space_group": "P3_221", "share_of_atoms": 0.204, "formation_energy_eV_per_atom": -3.12, "structure_is_from": "the Materials Project"}, {"formula": "V2SiO5", "space_group": "Fddd", "share_of_atoms": 0.182, "formation_energy_eV_per_atom": -2.754, "structure_is_from": "Alexandria"}], "energy_above_that_mixture_meV_per_atom": -16}, "structure": {"cell": {"a": 7.107, "c": 11.582}, "sites": [["Ra", "4d", 0, 0.5, 0.25], ["V", "4e", 0, 0, 0.3421], ["Si", "8h", 0.2245, 0.2245, 0], ["O", "4e", 0, 0, 0.2034], ["O", "8i", 0.2694, 0, 0], ["O", "16m", 0.1889, 0.1889, 0.3829]], "relaxed_in": "r²SCAN+U (U = 1 eV on V)", "before_relaxation": {"source": "a guess, made by putting other elements into another crystal's structure, with its cell estimated from like compounds, by learned potentials and a fit to DFT's volumes", "space_group": "I4/m", "cell": {"a": 7.139, "c": 11.79}, "sites": [["Ra", "4d", 0, 0.5, 0.25], ["V", "4e", 0, 0, 0.1619], ["Si", "8h", 0.2603, 0.2891, 0], ["O", "4e", 0, 0, 0.303], ["O", "8h", 0.227, 0.5176, 0], ["O", "16i", 0.1663, 0.2106, 0.1187]]}}, "notes_on_the_results": {"notes": ["The crystal's relaxation began in space group I4/m with 22 atoms in the primitive cell, and ended within 0.03 Å of the higher symmetry of space group I4/mmm.", "Through its 16 O, Ra shares faces with 4 Ra and 4 V, edges with 2 Ra and 8 Si, and corners with 4 Ra. Through its 5 O, V shares faces with 4 Ra, and corners with 4 Si. Through its 4 O, Si shares edges with 4 Ra, and corners with 2 V and 2 Si (Si–O–Si 157°).", "Another structure of this formula, one built by analogy with a form of BaVSi₂O₇, in space group Cmcm, lies 15 meV per atom above the crystal.", "Occupations of the d shells' natural orbitals, out of 1 for each spin, with U = 1 eV on V: V, majority 0.99, 0.36, 0.29 × 2, 0.23 and minority 0.31, 0.24 × 2, 0.23, 0.10.", "The electrons with a U may settle in several states, and this is the lowest that a search found in this cell.", "The band gap is direct, at the zone-boundary point k = (0, 0, 1). The conduction bands are as low at the zone-boundary point k = (0.5, 0.5, 0), to within 0.01 eV. Here k is in the reciprocal axes of the conventional cell."]}, "run_times": {"relaxation_and_ground_state": ["r²SCAN+U single point, 10 runs: from 18 s (22 atoms, 32 k-points, light settings) to 69 s (44 atoms, 16 k-points, spin-polarised, light settings) on 4 vCPUs (Intel Xeon), summing to 7.5 min.", "r²SCAN+U single point, 7 runs (spin-polarised): from 24 s (22 atoms, 128 k-points) to 75 s (44 atoms, 64 k-points) on 16 vCPUs (Intel Xeon), summing to 6.0 min.", "r²SCAN+U search for the lowest filling of the orbitals, 2 runs (22 atoms, 2×2×2 k-mesh, spin-polarised, light settings): 22 to 47 s each on 4 vCPUs (Intel Xeon).", "r²SCAN+U relaxation, 4 runs (spin-polarised): from 78 s (22 atoms, 32 k-points, 10 steps) to 4.4 min (44 atoms, 16 k-points, 16 steps) on 16 vCPUs (Intel Xeon), summing to 11 min.", "r²SCAN+U single point with band energies, 2 runs (22 atoms, 128 k-points, spin-polarised): 30 s (bands at 43 k-points) and 50 s (bands at 20 k-points) on 16 vCPUs.", "r²SCAN+U single point with band energies (22 atoms, 3×3×3 k-mesh, bands at 9 k-points, spin-polarised): 86 s on 4 vCPUs (Intel Xeon).", "r²SCAN+U+SOC single point with band energies (22 atoms, 3×3×3 k-mesh, bands at 9 k-points): 94 s on 16 vCPUs (Intel Xeon).", "Together these used 6.1 vCPU-hours."]}}